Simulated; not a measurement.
{"formula": "Ca2MgIr3Ge4", "space_group": "P-4m2", "property": "Bader charges", "method": {"name": "r²SCAN, with Bader's analysis of the density", "program": "our DFT code", "known_error": "In our tests on over 100 crystals, our DFT code's and VASP's mean charges of an element differed by 0.01 e in the median, and by about 0.3 e at most, in perchlorates, where our DFT code's match a calculation with all the electrons."}, "notes": ["Sites are numbered by element in the order of the structure's list, and are given only where an element's atoms differ by 0.05 e or more.", "A Bader charge is not an oxidation state: in a salt it's usually smaller, and in an alloy it also counts how the atoms share the space.", "Our own script averages the atoms' charges, and gives any maximum of the density on a bond between two like atoms of a non-metal or metalloid to those atoms.", "Electrons between the atoms, as in an electride, count as an atom's unless the density has a maximum there.", "The values leave out spin–orbit coupling."], "values": {"mean_charges_e": {"Ca": 1.43, "Mg": 1.58, "Ir": -1.35, "Ge": -0.1}, "charges_of_unlike_sites_e": {"Ir1": -1.43, "Ir2": -1.31, "Ge1": 0.41, "Ge2": 0.43, "Ge3": -0.61}, "mean_basin_volumes_Å3": {"Ca": 13.4, "Mg": 5.8, "Ir": 26.0, "Ge": 18.9}}, "structure": {"cell": {"a": 4.199, "c": 10.564}, "sites": [["Ca", "2g", 0, 0.5, 0.2587], ["Mg", "1a", 0, 0, 0], ["Ir", "1b", 0.5, 0.5, 0], ["Ir", "2g", 0, 0.5, 0.6239], ["Ge", "1c", 0.5, 0.5, 0.5], ["Ge", "1d", 0, 0, 0.5], ["Ge", "2g", 0, 0.5, 0.8554]], "relaxed_in": "r²SCAN", "starting_structure": "a calculated one from the Alexandria database"}, "ground_state": {"method": "r²SCAN", "program": "our DFT code", "energy_above_hull_meV_per_atom": 94, "magnetic_order": "none"}, "repeats": [{"of": "Bader's analysis", "report": ["The program critic2 divided VASP's r²SCAN density of our DFT code's structure among the atoms by Bader's method.", "Bader charges, in e, as each element's mean: Ca +1.42, Mg +1.53, Ir −1.34 and Ge −0.08.", "Where an element's atoms differ, their charges by site are: Ir1 −1.42, Ir2 −1.30, Ge1 +0.41, Ge2 +0.42 and Ge3 −0.58."]}], "run_times": {"this_property": ["Our DFT code, r²SCAN single point with Bader charges (10 atoms, 486 k-points): 35 s on 4 vCPUs (AMD EPYC)."]}}